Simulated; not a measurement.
{"formula": "Na3La2PaS6", "space_group": "C2/m", "property": "relaxed structure and formation energy", "method": {"name": "r²SCAN", "program": "dft", "known_error": "On compounds of Pa to Cm in our tests, with or without rVV10, it missed over 50 measured formation enthalpies by 0.07 to 0.08 eV per atom and 147 volumes by 2.2% on average. Its competing phases and elements may have used any of our builds. Put on one zero, their energies agreed within 0.13 meV per atom in nine of ten, but about one magnetic run in fifty ended in another state."}, "notes": ["A learned potential took the relaxation's first steps, and DFT finished it. No distortion of lower symmetry was looked for, except any that an order of spins or orbitals brings, so the crystal may be unstable against one.", "The values with spin–orbit coupling rest on a further run, with no atom moved and the spins started along c. All the others leave it out. With Pa to Cm we haven't tested the coupling's effect on the formation energy against measurement, and it can differ much between functionals and between programs.", "The hull is built from a list of measured and predicted phases of these elements, in the same method. Most of those were relaxed by a learned potential and then loosely by DFT, which in a few left the potential's cell as it was.", "In our tests the cohesive energies of Th to Cm missed by up to 1 eV per atom.", "The states at the Fermi level are averaged over about 0.1 eV.", "A label such as Na1 counts that element's sites, in the structure's order.", "The formation energy is relative to bcc Na, double hcp La, tetragonal Pa and orthorhombic S₈.", "Our list of phases has no other structure of this formula, so none was compared.", "Few compounds of Pa have been made, so a missing competing phase is likelier than usual.", "A partly filled 5f shell has several states in r²SCAN, and a calculation can end in one that is up to 0.1 eV per atom above the lowest, with another gap and another ranking of the magnetic orders.", "The moments on protactinium are the spins alone, without the orbital moment, which opposes the spin and is usually as large or larger. The real moments on protactinium, and their order, may be quite different, or they may vanish.", "Protactinium has no stable isotope, so this crystal is radioactive.", "r²SCAN puts the filled 5f levels of protactinium too high and the empty ones too low, which can close a gap.", "r²SCAN can give a metal moments that are too large, or that the real one lacks, and can choose the wrong order."], "values": {"formation_energy_eV_per_atom": -1.967, "energy_above_hull_meV_per_atom": 39, "cohesive_energy_eV_per_atom": 4.9, "band_gap_eV": 0.0, "states_at_fermi_level_per_eV_per_atom": 0.5, "unenhanced_sommerfeld_coefficient_mJ_per_K2_per_mol_of_atoms": 1.18, "density_g_per_cm3": 4.31, "volume_Å3_per_atom": 24.75, "magnetic_order": "antiferromagnetic", "kind_of_order_is_decided_in_this_method": true, "net_moment_μB_per_formula_unit": 0.0, "formation_energy_with_spin_orbit_eV_per_atom": -1.965, "band_gap_with_spin_orbit_eV": 0.0, "states_at_fermi_level_with_spin_orbit_per_eV_per_atom": 0.56, "dimensions_of_bonding": 3, "is_polar": false, "nearest_neighbours_Å": {"Pa–S": 2.79, "La–S": 2.91, "Na–S": 2.91}, "neighbours": {"Na1": "6 S (4 at 2.91 and 2 at 3.05 Å) [NaS₆ octahedron, angles 86 to 94°]", "Na2": "6 S (4 at 2.93 and 2 at 3.04 Å) [NaS₆ octahedron, angles 86 to 92°]", "La": "6 S at 2.91 Å [LaS₆ octahedron, angles 84 to 93°]", "Pa": "6 S at 2.79 Å [PaS₆ octahedron]", "S1": "1 Pa at 2.79 Å, 2 La at 2.91 Å and 3 Na (2 at 2.93 and 1 at 3.05 Å)", "S2": "1 Pa at 2.79 Å, 2 La at 2.91 Å and 3 Na (1 at 2.91, 1 at 2.93 and 1 at 3.04 Å)"}, "lowest_mixture_of_other_formulas": [{"formula": "NaLaS2", "space_group": "R-3m", "share_of_atoms": 0.667, "formation_energy_eV_per_atom": -2.131, "structure_is_from": "the Materials Project"}, {"formula": "Na2PaS3", "space_group": "C2/m", "share_of_atoms": 0.25, "formation_energy_eV_per_atom": -1.759, "structure_is_by_analogy": true}, {"formula": "PaS", "space_group": "Fm-3m", "share_of_atoms": 0.083, "formation_energy_eV_per_atom": -1.733, "structure_is_by_analogy": true}], "energy_above_that_mixture_meV_per_atom": 39}, "structure": {"cell": {"a": 7.186, "b": 12.442, "c": 7.065, "beta": 109.88}, "sites": [["Na", "2a", 0, 0, 0], ["Na", "4g", 0, 0.3336, 0], ["La", "4h", 0, 0.1677, 0.5], ["Pa", "2d", 0, 0.5, 0.5], ["S", "4i", 0.2581, 0, 0.7355], ["S", "8j", 0.2404, 0.3404, 0.7391]], "relaxed_in": "r²SCAN", "before_relaxation": {"source": "a calculated one from the Alexandria database", "space_group": "C2/m", "cell": {"a": 7.163, "b": 12.403, "c": 7.122, "beta": 109.68}, "sites": [["Na", "2a", 0, 0, 0], ["Na", "4g", 0, 0.333, 0], ["La", "4h", 0, 0.167, 0.5], ["Pa", "2d", 0, 0.5, 0.5], ["S", "4i", 0.2602, 0, 0.7328], ["S", "8j", 0.2382, 0.3412, 0.7366]]}}, "notes_on_the_results": {"notes": ["Through its 6 S, each Na shares edges with 6 Na, 4 La and 2 Pa, and corners with 4 La and 2 Pa. Through its 6 S, La shares edges with 6 Na, 3 La and 3 Pa, and corners with 6 Na. Through its 6 S, Pa shares edges with 6 Na and 6 La, and corners with 6 Na."]}, "run_times": {"relaxation_and_ground_state": ["The learned potential PET-MAD, first guess at the structure, which DFT may not use (12 atoms): 11 s on 4 vCPUs (AMD EPYC).", "r²SCAN single point (12 atoms, 36 k-points, spin-polarised): 30 s on 4 vCPUs (Intel Xeon).", "r²SCAN single point, 13 runs: from 7 s (12 atoms, 192 k-points, spin-polarised, light settings) to 73 s (24 atoms, 144 k-points, spin-polarised) on 16 vCPUs, summing to 6.1 min.", "r²SCAN relaxation, 3 runs (spin-polarised): from 22 s (24 atoms, 72 k-points, 4 steps) to 66 s (24 atoms, 75 k-points, 5 steps) on 16 vCPUs, summing to 2.0 min.", "r²SCAN single point with band energies (24 atoms, 144 k-points, bands at 151 k-points, spin-polarised): 2.6 min on 16 vCPUs (Intel Xeon).", "r²SCAN single point with density of states (24 atoms, 32 k-points, 256-point k-mesh for the density of states, spin-polarised): 47 s on 16 vCPUs (Intel Xeon).", "r²SCAN+SOC single point with density of states (24 atoms, 32 k-points, 256-point k-mesh for the density of states): 2.9 min on 16 vCPUs (Intel Xeon).", "Together these used 3.9 vCPU-hours."]}}